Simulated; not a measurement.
{"formula": "Ba5SeS4", "space_group": "Immm", "property": "effective masses", "method": {"name": "r²SCAN+rVV10 without spin–orbit coupling or phonons, as the bare bands' conductivity masses, averaged over each edge's carriers at 300 K", "program": "The DFT code and BoltzTraP2 26.3.1", "known_error": "In our tests against HSE06 with spin–orbit coupling, r²SCAN's mean masses were 8% off for the electrons of 12 semiconductors and 13% off for the holes of nine, which were mostly too light."}, "notes": ["A carrier's mass is the harmonic mean over directions.", "The distance to the next band is the least at one k-point, among the states within 0.1 eV of the edge.", "Coordinates of k are in the reciprocal axes of the conventional cell.", "The remaining notes are on the crystal's structure and ground state.", "The gap in r²SCAN+rVV10 is typically 20 to 30% too narrow, by our tests."], "structure": {"cell": {"a": 4.548, "b": 6.44, "c": 22.755}, "sites": [["Ba", "2a", 0, 0, 0], ["Ba", "4i", 0, 0, 0.1993], ["Ba", "4i", 0, 0, 0.3964], ["Se", "2d", 0.5, 0, 0.5], ["S", "4j", 0.5, 0, 0.1005], ["S", "4j", 0.5, 0, 0.2984]], "relaxed_in": "r²SCAN+rVV10", "starting_structure": "a calculated one from the Alexandria database"}, "values": {"electron_mass_mₑ": 0.45, "electron_masses_by_direction_mₑ": {"along b": 0.43, "along a": 0.45, "along c": 0.47}, "electron_density_of_states_mass_mₑ": 1.0, "effective_density_of_conduction_states_at_300_K_per_cm3": 2.7e+19, "conduction_bottom_at": "zone-boundary point k = (0.5, 0, 0.5)", "distance_to_the_next_conduction_band_eV": 0.04, "hole_mass_mₑ": 0.93, "hole_masses_by_direction_mₑ": {"along b": 0.44, "along a": 2.0, "along c": 2.3}, "hole_density_of_states_mass_mₑ": 2.7, "effective_density_of_valence_states_at_300_K_per_cm3": 1.1e+20, "valence_top_at": "Γ", "distance_to_the_next_valence_band_eV": 0.0}, "ground_state": {"method": "r²SCAN+rVV10", "program": "dft", "energy_above_hull_meV_per_atom": 4, "magnetic_order": "none"}, "run_times": {"this_property": ["r²SCAN+rVV10 single point with band energies, 2 runs (10 atoms, 25 k-points): 9 s (bands at 1 k-point) and 18 s (bands at 40 k-points) on 4 vCPUs (AMD EPYC).", "r²SCAN+rVV10 single point with band energies, 5 runs (10 atoms, 25 k-points): from 13 s (bands at 250 k-points) to 17 s (bands at 320 k-points) on 16 vCPUs (AMD EPYC), summing to 73 s.", "BoltzTraP2, band interpolation and Boltzmann transport (10 atoms, 9 bands, 703 irreducible k-points): 15 s on 4 vCPUs (AMD EPYC).", "Together these used 22 vCPU-minutes."]}}